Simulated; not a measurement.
{"formula": "CaLaCrWO6", "space_group": "Pc", "property": "surface energy and band edges", "of": {"face": "(0 0 1)", "terminations": ["2 O, with CrW at 0.34 Å beneath it as cut", "CaLaO2, with 2 O at 1.60 Å beneath it as cut"]}, "method": {"name": "r²SCAN+U (U = 1 eV on Cr and 3 eV on W) on a slab", "program": "dft"}, "notes": ["The cut breaks 9.7 Ca–O (2.40 to 2.76 Å), 9.7 La–O (2.39 to 2.73 Å), 3.2 Cr–O (1.99 Å) and 3.2 W–O (2.01 Å) bonds per nm², for the two new faces together.", "The slab's two sides differ, so its energy and stress are their means, and any pair of numbers is in the order of the terminations.", "With a U, the d or f electrons at a face may have several states, and no other was sought.", "The slab is bare and stoichiometric. A learned potential (PET-OMat) chose its cut.", "The values leave out spin–orbit coupling.", "The remaining notes are on the crystal's structure and ground state.", "The gap in r²SCAN+U may be too narrow, but a U on Mo or W can also open a gap in a crystal that is really a metal.", "The magnetic orders were compared without spin–orbit coupling, which is strong on W, and can change which is lowest.", "r²SCAN+U can choose the wrong magnetic order, or give one to a crystal that really has none."], "caution": "Some of these results are doubtful; see the notes after them.", "structure": {"cell": {"a": 5.516, "b": 5.611, "c": 9.573, "beta": 125.83}, "sites": [["Ca", "2a", 0, 0.2012, 0], ["La", "2a", 0.4799, 0.288, 0.5045], ["Cr", "2a", 0.7369, 0.2498, 0.2512], ["W", "2a", 0.2386, 0.2502, 0.7524], ["O", "2a", 0.0652, 0.0363, 0.2915], ["O", "2a", 0.3999, 0.4574, 0.2082], ["O", "2a", 0.4893, 0.0309, 0.707], ["O", "2a", 0.5773, 0.2659, 1.003], ["O", "2a", 0.909, 0.227, 0.4996], ["O", "2a", 0.9831, 0.4636, 0.7997]], "relaxed_in": "r²SCAN+U (U = 1 eV on Cr and 3 eV on W)", "starting_structure": "a calculated one from the Alexandria database", "slab": {"atoms": 60, "thickness_A": 23.3, "surface_cell": {"a": 5.52, "b": 5.61, "gamma": 90.0}}}, "values": {"mean_surface_energy_J_per_m2": null, "ionisation_energy_eV": null, "electron_affinity_eV": null}, "ground_state": {"method": "r²SCAN+U", "program": "dft", "energy_above_hull_meV_per_atom": 74, "magnetic_order": "ferrimagnetic"}, "notes_on_the_results": {"notes": ["Those differ slightly, which adds to the error of any difference between the runs, and can by itself fail a check.", "As cut, the slab has an electric field inside, from a polar cut or from charge that passes between its sides, and it wasn't relaxed. Another termination of this face needn't have one. Such a field tilts a slab's levels, and makes its energy depend on its thickness. So its figures are unreliable, and none is given as a value.", "The remaining notes are on the crystal's structure and ground state.", "The lowest calculated mixture of competing phases rests on the fitted energy of W, with which that metal's compounds are usually off by 0.1 eV for each of its atoms, and seldom by over 0.3. Alloys and other metal-rich compounds of W are left out in r²SCAN+U, and one of them might lower the mixture.", "In rougher runs, whose k-points may differ, another magnetic order lies only 2.5 meV per Cr or W atom above the one that is given, and has a gap in r²SCAN+U that is about 0.5 eV wider."], "on_the_method": {"known_error": "None applies, since it gives no value."}}, "run_times": {"this_property": ["The learned potential PET-OMat, first guess at the structure, which DFT may not use (20 atoms): 13 s on 4 vCPUs (Intel Xeon).", "The learned potential PET-OMat, screening and relaxations of candidate slabs, 4 runs (at most 96 atoms): from 84 s (1 face) to 5.3 min (14 faces) on 16 vCPUs, summing to 11 min.", "r²SCAN+U single point, 22 runs (spin-polarised): from 14 s (20 atoms, 60 k-points) to 48 min (60 atoms, 100 k-points, cell with vacuum) on 16 vCPUs, summing to 2.1 h.", "r²SCAN+U single point, 2 runs (100 atoms, 60 k-points, spin-polarised, cell with vacuum): 23 to 24 min each on 32 vCPUs (Intel Xeon).", "r²SCAN+U single point, 2 runs (spin-polarised, cell with vacuum): 2.2 h (60 atoms, 100 k-points) and 3.4 h (100 atoms, 60 k-points) on 32 vCPUs (Intel Xeon).", "r²SCAN+U single point (100 atoms, 12 k-points, spin-polarised, cell with vacuum): 52 min on 16 vCPUs (AMD EPYC).", "r²SCAN+U relaxation in a fixed cell, 12 runs (spin-polarised): from 53 s (20 atoms, 60 k-points, 6 steps) to 14 min (60 atoms, 28 k-points, cell with vacuum, 6 steps) on 16 vCPUs (Intel Xeon), summing to 57 min.", "r²SCAN+U relaxation in a fixed cell (100 atoms, 28 k-points, spin-polarised, cell with vacuum, 11 steps): 46 min on 32 vCPUs (Intel Xeon).", "r²SCAN+U single point with band energies, 2 runs (60 atoms, bands at 29 k-points, spin-polarised, cell with vacuum): 2.1 min (12 k-points) and 6.8 min (20 k-points) on 16 vCPUs.", "r²SCAN+U single point with band energies (20 atoms, 36 k-points, bands at 1 k-point, spin-polarised): 22 s on 4 vCPUs (Intel Xeon).", "HSE06 single point with band energies, 2 runs (20 atoms, 36 k-points, bands at 4 k-points, spin-polarised): 83 s to 1.9 min each on 16 vCPUs (Intel Xeon).", "PBEsol+U single point, 2 runs (20 atoms, 12 k-points, spin-polarised): 16 to 18 s each on 4 vCPUs (AMD EPYC).", "PBEsol+U search for the lowest filling of the orbitals (20 atoms, 12 k-points, spin-polarised, light settings): 2.3 min on 4 vCPUs (AMD EPYC).", "HSE06 single point, 2 runs (40 atoms, spin-polarised, cell with vacuum): 53 min (9 k-points) and 70 min (6 k-points) on 16 vCPUs (Intel Xeon).", "HSE06 single point, unfinished (60 atoms, 12 k-points, spin-polarised, cell with vacuum): 20 h on 16 vCPUs (Intel Xeon).", "Together these used 649 vCPU-hours.", "These runs were for 7 cuts of its faces together."]}}